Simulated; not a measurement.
{"formula": "AlP", "space_group": "F-43m", "property": "the optical frequencies, with the atoms that move in each", "method": {"name": "lattice dynamics at Γ, starting from the crystal as relaxed in BEEF-vdW", "program": "VASP 6.6.1", "run_in": "BEEF-vdW", "as_run": ["VASP calculated the vibrations at Γ from displacements in BEEF-vdW, for the relaxed crystal."], "in_general": "The harmonic frequencies at the zone centre of the primitive cell are calculated in the ground state's own method and magnetic order, for a metal or an insulator. They leave out the longitudinal shift, anharmonicity and the rest of the zone, so they can't show that a crystal is stable. Against 15 or more crystals' measurements, r²SCAN's and HSE06's highest frequency was typically 2 or 3% off, more if soft. Our DFT code gives the force constants, or VASP the forces on displaced atoms, from which our own scripts take them. The scripts impose the crystal's symmetry and the acoustic sum rule, and find the modes."}, "notes": ["VASP calculated the vibrations at Γ from displacements in BEEF-vdW, for the relaxed crystal."], "structure": {"cell": {"a": 5.505}, "sites": [["Al", "4a", 0, 0, 0], ["P", "4c", 0.25, 0.25, 0.25]], "relaxed_in": "BEEF-vdW", "starting_structure": "a measured one from the Crystallography Open Database"}, "values": {"lowest_optical_vibration_at_Γ_in_cm⁻¹": 430, "highest_vibration_at_Γ_without_the_longitudinal_shift_in_cm⁻¹": 430}, "notes_on_the_results": {"notes": ["Optical vibrations at Γ in cm⁻¹: 430 (×3). Its kinetic energy is 53% Al and 47% P. In a polar crystal these are the transverse frequencies.", "Each element's frequency in cm⁻¹, if one of its atoms moved in every primitive cell, all in step, with the other atoms held, as a root mean square over sites and directions: Al 315 and P 294. That leaves out the forces between an atom and its own copies, the nearest 3.9 Å away, so an atom that moved alone could be far faster. The root mean square of all the frequencies at Γ, with the three acoustic ones as zero, is 304 cm⁻¹."]}, "run_times": {"this_calculation": ["VASP, BEEF-vdW forces in one displaced cell for Γ phonons, 2 runs (2 atoms, 6×6×6 k-mesh): 15 s each on 16 vCPUs (AMD EPYC)."]}}